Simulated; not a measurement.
{"formula": "C26H24Br2CoN4O8", "space_group": "P-1", "property": "magnetic ordering temperature, exchange couplings and magnons", "method": {"name": "r²SCAN+rVV10 fit to collinear orders' energies, with a classical Monte Carlo", "program": "The DFT code and UppASD 6.0.2", "known_error": "On insulators in our tests, it came within a quarter of the measured ordering temperature for 8 of 17, and was mostly too high."}, "notes": ["These values belong to the calculated collinear order, which may well not be the real one, and another order would have others.", "The couplings are from the energies of collinear orders, with the relaxed crystal held. 12 runs were made, in cells of up to 130 atoms. The k-meshes have 8 to 12 points.", "The model leaves out anisotropy, which can hold a collinear order against a small gain.", "The Curie–Weiss temperature is much rougher than an ordering temperature, and can have the wrong sign where couplings compete.", "A coupling's neighbours are the number of such pairs that an atom of its first site has, on average.", "With the same couplings, quantum spins S would have mean-field and Curie–Weiss temperatures (S + 1)/S times as large as these classical ones.", "The remaining notes are on the crystal's structure and ground state.", "Without a U, the gap in r²SCAN+rVV10 of a compound with moments on an open d shell can be several times too narrow.", "r²SCAN+rVV10 can choose the wrong magnetic order, or give one to a crystal that really has none."], "caution": "Some of these results are doubtful; see the notes after them.", "values": {"curie_temperature_K": null, "mean_field_temperature_K": null, "curie_weiss_temperature_K": -0.071, "model_keeps_the_order": false, "magnon_bandwidth_meV": null, "mean_spins_with_what_they_induce_μB": {"Co": 3.0}, "chief_couplings": [{"pair": "Co–Co", "distance_Å": 7.64, "neighbours": 2, "J_meV": 0.0}, {"pair": "Co–Co", "distance_Å": 9.8, "neighbours": 2, "J_meV": -0.01}]}, "structure": {"cell": {"a": 7.638, "b": 9.8, "c": 9.72, "alpha": 76.62, "beta": 83.96, "gamma": 71.33}, "sites": [["N", "2i", 0.0023, 0.783, 0.0852], ["N", "2i", 0.3444, 0.5608, 0.854], ["H", "2i", 0.0174, 0.6101, 0.7498], ["H", "2i", 0.0531, 0.8132, 0.4928], ["H", "2i", 0.1389, 0.2687, 0.6429], ["H", "2i", 0.2526, 0.4648, 0.2847], ["H", "2i", 0.2533, 0.1741, 0.996], ["H", "2i", 0.2559, 0.7217, 0.1747], ["H", "2i", 0.2355, 0.8949, 0.8333], ["H", "2i", 0.2486, 0.6434, 0.7928], ["H", "2i", 0.3673, 0.8448, 0.9623], ["H", "2i", 0.4086, 0.0593, 0.2227], ["H", "2i", 0.441, 0.5909, 0.8949], ["H", "2i", 0.4015, 0.8536, 0.6445], ["Co", "1a", 0, 0, 0], ["C", "2i", 0.0138, 0.4994, 0.7969], ["C", "2i", 0.0427, 0.0869, 0.2655], ["C", "2i", 0.0899, 0.1774, 0.4748], ["C", "2i", 0.138, 0.5418, 0.223], ["C", "2i", 0.1411, 0.6837, 0.1621], ["C", "2i", 0.1435, 0.257, 0.9339], ["C", "2i", 0.1578, 0.3971, 0.8774], ["C", "2i", 0.1647, 0.1202, 0.355], ["C", "2i", 0.1958, 0.2244, 0.5502], ["C", "2i", 0.3239, 0.4296, 0.9123], ["C", "2i", 0.3488, 0.1069, 0.3134], ["C", "2i", 0.3761, 0.2159, 0.5025], ["C", "2i", 0.4555, 0.156, 0.3863], ["O", "2i", 0.1164, 0.0008, 0.1823], ["O", "2i", 0.1288, 0.8476, 0.7249], ["O", "2i", 0.2719, 0.9285, 0.9126], ["O", "2i", 0.4368, 0.3354, 0.9965], ["Br", "2i", 0.4817, 0.7095, 0.4021]], "relaxed_in": "r²SCAN+rVV10", "starting_structure": "a measured one from the Crystallography Open Database"}, "ground_state": {"method": "r²SCAN+rVV10", "program": "dft", "energy_above_hull_meV_per_atom": 213, "magnetic_order": "ferromagnetic", "kind_of_order_is_decided_in_this_method": false}, "notes_on_the_results": {"notes": ["They are fitted to E = −Σ J e·e over pairs of unit vectors, so a positive J favours parallel spins. There are 3 couplings, out to 9.8 Å, which take in those of longer bonds. Of the couplings, 1 is too small to tell from none, and taken as none. The fit misses the energies by 0.00 meV per spin, where those energies span 0.03 meV per spin.", "All of one atom's couplings add up to: Co −0.02 meV.", "Cooled in UppASD, the model ends in a spiral or canted state, 0.02 meV per spin below this order. In that state the Co–Co pairs at 9.80 Å that are parallel in this order have a mean cosine of −1.00.", "In a classical Monte Carlo (UppASD) the cooled state orders at 0.03 K, against 0.10 K in mean field. Since that state isn't the collinear order that was calculated, neither of its temperatures is given as a value. In one direction its order has next to no stiffness, since its layers or chains are hardly coupled or since couplings cancel, and a lone layer or chain of such spins never quite orders. So the Monte Carlo's figure is only an estimate: the temperature at which the order spreads across the finite sample that was simulated, or across one of its layers. Whether and where the real crystal orders would depend on its anisotropy and on quantum fluctuations, which are left out.", "The remaining notes are on the crystal's structure and ground state.", "Its volume ends 6% smaller than in the measured structure from which it began. The calculation leaves out thermal and zero-point expansion.", "The magnetic order is undecided, since the lowest states are too close to rank with confidence. The spins lie 7.6 Å or more apart and hardly couple, so they would be paramagnetic at all but the lowest temperatures.", "With one of its ions in another spin state, the crystal lies about as low, and the real one may be in that state."]}, "run_times": {"this_property": ["r²SCAN+rVV10 single point, 12 runs (130 atoms, spin-polarised): from 20 s (8 k-points) to 3.1 min (12 k-points) on 16 vCPUs, summing to 9.2 min.", "UppASD, classical Heisenberg Monte Carlo temperature scan with the model's ground state (1 spin and 2 couplings per cell, supercells of some thousands of spins): 39 s on 16 vCPUs (AMD EPYC).", "Together these used 2.6 vCPU-hours."]}}